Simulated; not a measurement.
{"material": "amorphous SiO₂/largely crystalline HfO₂ with an oxide layer of Sm, at 3.6×10¹⁴ cations/cm²", "family": "thinner and thicker dipole layers between amorphous silica and largely crystalline hafnia", "design": {"dopant": "Sm", "codopant": null, "share": 50, "cations": 4}, "added_cations_1e14_per_cm2": {"Sm": 3.63}, "method": "Learned potentials made this structure. NEP89 quenched the two films, and PET-MAD relaxed them, and then, with every mass set to 25 u, melted the middle of the stack at 5000 K, held it at 3200 K for 4.5 ps, cooled it to 1400 K in 9 ps and then to 100 K, and relaxed it. r²SCAN in our DFT code at 500 eV (PAW, Γ point, dipole correction) then relaxed it for up to 12 steps, towards 0.12 eV/Å. Atoms tagged 0 stayed where the potentials put them, and those tagged 2 moved as one body. The undoped stacks' and crystalline oxides' values were calculated beforehand in our DFT code, with the same PAW files. A threshold shift is the vacuum step of a blank, which is the same stack with a layer of HfO₂, less this stack's. The learned potential is poor for open 4f shells, so it melted Y in place of Sm, and only the DFT relaxation tells the two apart. There Sm is trivalent, with its 4f electrons held in the core, so their levels are left out of the gap. The blank's layer has as many cations as this one. What HSE06 adds to the blank is taken from a blank with eight. No cell was tested for whether bonds still join the silica to the hafnia.", "check_against_measurements": "At this dose the method failed its check. With La, Al and Y, mean shifts from the blank were 0.165 V off, where predicting no shift gives 0.166, though the three came out in the measured order. From the stack with no layer, which wasn't the check's zero, they were 0.05 V off. The measured values were interpolated or scaled from other doses, and the other elements and quantities are unchecked at this one. No measured shift was compared for Sm.", "limits": "There is no silicon channel, gate metal or fixed charge, and the layer was put at the interface by hand. The potentials have no explicit long-range electrostatics. PET-MAD's energies favour large dipoles more than r²SCAN's do, so it probably exaggerates differences between layers. The slab's free faces can set its gap. The melt's height is fixed by an assumed volume for each oxide, which the added thickness mostly repeats.", "note": "This is one small glass. Its step scatters from glass to glass by 0.6 to 1.2 V, depending on the layer, so only the mean of many is a prediction. A state's shares are as our DFT code divides it among the atoms, and another division would give other shares.", "caution": "Some of these results are doubtful; see the notes after them.", "zero_of_the_shifts": "The blank only adds HfO₂ to HfO₂, which should shift nothing, yet its vacuum step lies 0.21 ± 0.05 V from that of the stack with no layer, for an unknown cause. So the zero of these shifts is unsure by about that much, and those from the blank were mostly more negative than the measured ones.", "threshold_shift_of_all_cells_V": {"mean": -0.344, "standard_error": 0.074, "cells": 128, "mean_from_the_stack_with_no_layer": -0.13}, "r2SCAN": {"vacuum_step_hafnia_less_silica_eV": -2.903, "slab_gap_eV": 2.998, "highest_filled_state_shares": {"Si": 0.02, "O": 0.95, "Hf": 0.0, "Sm": 0.03}, "lowest_empty_state_shares": {"Si": 0.01, "O": 0.41, "Hf": 0.57, "Sm": 0.01}, "threshold_shift_V": 1.301, "largest_force_left_eV_per_angstrom": 0.119, "dopants": {"Sm": {"effective_coordination_number": 4.23, "oxygen_bond_angstrom": 2.263, "share_of_its_oxygens_on_Si": 0.39, "share_of_its_oxygens_on_Hf": 0.67}}, "Si_O_Si_bridges": 42, "oxygens_on_one_Si": 12, "O_O_bonds": 0}, "structure_from_the_learned_potentials": {"cell_angstrom": [10.5, 10.5, 28.0], "elements": "Si Si O O Si O O Si O Si Si Si O O O O Si Si O O O O Si O O O O O Si O Si O O O O O Si O Si O Si O O O O O O O O O Si O Si Si Si Si O Si O O O O O Si Si O O O O O O Si O O O O O O Hf O O O O O Hf O O Hf O Hf O O Hf O O O Hf Hf O Hf Hf O O Hf O O O O Hf Hf O Hf Hf Hf O O O O Hf O O O O O O O Hf O Hf Hf O O Hf O O O O Hf Hf Hf O Hf O O Sm O O Sm O O Sm O O Sm", "tags": "1001111011100101110100101010010110101001110001111110100011100001001110101122122121122222211111211212222112122221212111122211111121222121212111221111111111", "positions_angstrom": [[6.326, 3.079, 13.533], [10.06, 7.42, 6.326], [2.42, 7.739, 7.464], [3.73, 8.002, 9.74], [8.749, 0.208, 16.055], [0.738, 3.395, 9.599], [6.261, 5.182, 10.236], [6.4, 3.985, 6.872], [5.7, 10.12, 10.66], [2.116, 4.165, 13.687], [8.492, 2.411, 11.445], [7.18, 6.887, 6.02], [9.618, 8.591, 7.378], [6.812, 9.371, 13.065], [2.889, 2.609, 8.388], [0.97, 9.517, 10.061], [0.985, 2.643, 11.051], [7.687, 4.802, 9.6], [6.654, 5.325, 5.93], [8.297, 6.621, 12.726], [2.307, 5.9, 5.669], [6.117, 7.909, 5.289], [5.002, 4.728, 11.111], [0.992, 3.598, 6.863], [4.08, 3.948, 10.051], [8.722, 7.001, 5.46], [9.699, 8.054, 11.142], [6.251, 1.048, 8.436], [8.091, 9.01, 7.743], [5.427, 3.825, 12.357], [3.432, 8.661, 8.315], [1.916, 1.331, 10.619], [3.272, 3.162, 14.158], [0.709, 1.144, 8.31], [8.401, 3.637, 10.418], [4.889, 4.062, 7.442], [8.347, 7.124, 11.196], [2.571, 5.163, 8.143], [4.986, 8.916, 5.914], [1.92, 7.557, 11.532], [1.653, 0.285, 9.353], [0.725, 9.418, 12.799], [0.806, 8.001, 5.422], [0.138, 6.085, 7.087], [6.625, 2.439, 6.291], [6.887, 7.846, 10.963], [7.753, 1.192, 10.697], [6.478, 4.127, 14.775], [10.068, 2.08, 11.631], [8.564, 6.133, 9.901], [3.509, 7.474, 11.243], [2.778, 10.134, 8.307], [0.678, 8.625, 11.381], [1.266, 2.675, 8.197], [3.678, 4.028, 8.509], [6.469, 0.862, 6.812], [4.124, 6.017, 11.505], [5.994, 8.951, 11.779], [7.783, 2.754, 12.85], [7.447, 4.266, 8.072], [7.717, 10.283, 6.755], [4.834, 8.659, 7.52], [3.55, 8.438, 5.228], [6.868, 0.268, 9.745], [1.484, 5.181, 6.917], [7.299, 7.582, 7.505], [1.567, 3.623, 12.221], [7.872, 9.599, 9.207], [9.096, 10.249, 14.591], [5.354, 0.035, 5.887], [4.469, 8.383, 12.242], [2.321, 7.546, 5.85], [10.327, 7.983, 15.684], [8.126, 1.609, 16.687], [3.62, 4.297, 22.721], [6.065, 7.791, 22.769], [10.279, 7.926, 18.558], [6.385, 6.039, 20.957], [7.502, 0.791, 21.237], [2.702, 5.66, 13.738], [3.664, 6.036, 20.761], [7.747, 9.611, 16.916], [0.132, 5.638, 17.557], [8.918, 9.539, 20.76], [7.502, 4.29, 21.243], [8.872, 7.791, 22.718], [3.619, 0.792, 22.712], [2.253, 7.788, 21.239], [6.06, 0.786, 22.762], [1.42, 4.227, 16.862], [2.713, 2.518, 17.052], [0.127, 2.757, 17.518], [9.18, 9.536, 18.708], [8.194, 4.194, 18.822], [8.866, 0.793, 22.713], [2.497, 7.6, 19.06], [1.257, 7.557, 17.074], [10.166, 6.039, 22.346], [7.757, 6.278, 17.068], [2.253, 4.29, 21.243], [4.918, 9.537, 22.34], [6.384, 2.541, 20.955], [1.138, 9.54, 20.959], [0.812, 9.49, 14.726], [1.75, 0.621, 15.45], [6.064, 4.286, 22.772], [5.083, 6.116, 16.86], [8.912, 2.544, 20.761], [4.916, 6.038, 22.348], [2.25, 0.791, 21.241], [3.663, 2.547, 20.762], [9.02, 6.195, 18.585], [7.505, 7.789, 21.242], [3.974, 2.625, 18.692], [1.134, 6.038, 20.952], [2.546, 0.894, 19.118], [5.678, 1.707, 14.082], [4.976, 7.787, 18.762], [9.076, 2.319, 18.662], [8.87, 4.297, 22.718], [3.666, 9.537, 20.756], [1.133, 2.54, 20.951], [5.001, 0.774, 19.07], [6.126, 7.765, 15.24], [2.519, 4.285, 19.021], [10.313, 0.74, 19.118], [1.305, 0.943, 17.498], [7.759, 7.921, 19.067], [10.165, 9.538, 22.348], [3.861, 5.977, 18.589], [0.815, 7.787, 22.768], [0.809, 0.791, 22.77], [4.915, 2.539, 22.347], [5.107, 4.298, 18.731], [0.813, 4.287, 22.769], [7.711, 0.765, 19.091], [3.622, 7.79, 22.711], [3.706, 9.45, 18.673], [10.164, 2.54, 22.345], [6.32, 7.766, 17.196], [5.025, 9.687, 17.026], [6.263, 0.664, 17.576], [6.389, 9.538, 20.949], [8.912, 6.041, 20.76], [3.881, 1.562, 15.158], [2.364, 8.263, 15.313], [5.336, 2.3, 16.977], [3.968, 6.881, 14.831], [1.038, 4.108, 14.966], [10.107, 10.365, 16.881], [6.486, 4.386, 16.826], [2.602, 5.974, 16.846], [2.005, 9.488, 17.565], [8.032, 8.106, 14.205]]}, "structure_after_r2SCAN": {"cell_angstrom": [10.5, 10.5, 28.0], "elements": "Si Si O O Si O O Si O Si Si Si O O O O Si Si O O O O Si O O O O O Si O Si O O O O O Si O Si O Si O O O O O O O O O Si O Si Si Si Si O Si O O O O O Si Si O O O O O O Si O O O O O O Hf O O O O O Hf O O Hf O Hf O O Hf O O O Hf Hf O Hf Hf O O Hf O O O O Hf Hf O Hf Hf Hf O O O O Hf O O O O O O O Hf O Hf Hf O O Hf O O O O Hf Hf Hf O Hf O O Sm O O Sm O O Sm O O Sm", "tags": "1001111011100101110100101010010110101001110001111110100011100001001110101122122121122222211111211212222112122221212111122211111121222121212111221111111111", "positions_angstrom": [[6.327, 3.034, 13.439], [10.06, 7.42, 6.326], [2.42, 7.739, 7.464], [3.76, 7.958, 9.719], [8.628, 0.113, 15.934], [0.715, 3.356, 9.597], [6.278, 5.168, 10.231], [6.4, 3.985, 6.872], [5.68, 10.066, 10.642], [1.956, 4.055, 13.629], [8.469, 2.381, 11.409], [7.18, 6.887, 6.02], [9.618, 8.591, 7.378], [6.818, 9.263, 13.051], [2.889, 2.609, 8.388], [0.924, 9.445, 9.98], [0.921, 2.535, 11.002], [7.701, 4.783, 9.582], [6.654, 5.325, 5.93], [8.256, 6.403, 12.606], [2.307, 5.9, 5.669], [6.117, 7.909, 5.289], [5.014, 4.726, 11.094], [0.992, 3.598, 6.863], [4.032, 4.013, 10.057], [8.722, 7.001, 5.46], [9.678, 8.001, 11.203], [6.251, 1.048, 8.436], [8.091, 9.01, 7.743], [5.409, 3.734, 12.272], [3.432, 8.661, 8.315], [1.892, 1.246, 10.611], [3.191, 3.136, 14.11], [0.709, 1.144, 8.31], [8.422, 3.623, 10.402], [4.889, 4.062, 7.442], [8.332, 7.053, 11.138], [2.571, 5.163, 8.143], [4.986, 8.916, 5.914], [1.921, 7.507, 11.472], [1.622, 0.239, 9.32], [0.78, 9.412, 12.702], [0.806, 8.001, 5.422], [0.138, 6.085, 7.087], [6.625, 2.439, 6.291], [6.875, 7.792, 10.93], [7.643, 1.199, 10.72], [6.403, 4.122, 14.642], [10.014, 1.936, 11.55], [8.583, 6.119, 9.821], [3.517, 7.453, 11.215], [2.778, 10.134, 8.307], [0.673, 8.57, 11.314], [1.266, 2.675, 8.197], [3.678, 4.028, 8.509], [6.469, 0.862, 6.812], [4.194, 6.032, 11.607], [5.998, 8.903, 11.752], [7.821, 2.761, 12.833], [7.447, 4.266, 8.072], [7.717, 10.283, 6.755], [4.834, 8.659, 7.52], [3.55, 8.438, 5.228], [6.838, 0.248, 9.735], [1.484, 5.181, 6.917], [7.299, 7.582, 7.505], [1.462, 3.494, 12.182], [7.873, 9.598, 9.215], [9.055, 10.172, 14.481], [5.354, 0.035, 5.887], [4.438, 8.397, 12.225], [2.321, 7.546, 5.85], [10.201, 7.874, 15.564], [7.996, 1.508, 16.581], [3.476, 4.156, 22.603], [5.921, 7.651, 22.651], [10.146, 7.816, 18.422], [6.24, 5.899, 20.839], [7.357, 0.651, 21.119], [2.433, 5.576, 13.627], [3.52, 5.896, 20.643], [7.627, 9.505, 16.774], [0.007, 5.526, 17.429], [8.774, 9.398, 20.642], [7.358, 4.15, 21.125], [8.728, 7.651, 22.6], [3.474, 0.652, 22.594], [2.109, 7.648, 21.12], [5.916, 0.646, 22.644], [1.3, 4.098, 16.762], [2.584, 2.388, 16.947], [0.006, 2.643, 17.434], [9.043, 9.415, 18.587], [8.091, 4.077, 18.715], [8.722, 0.653, 22.595], [2.351, 7.461, 18.949], [1.141, 7.435, 16.936], [10.022, 5.898, 22.228], [7.694, 6.214, 16.929], [2.109, 4.15, 21.125], [4.774, 9.396, 22.222], [6.239, 2.401, 20.836], [0.994, 9.399, 20.841], [0.675, 9.422, 14.618], [1.581, 0.526, 15.366], [5.92, 4.146, 22.654], [4.98, 5.996, 16.793], [8.768, 2.404, 20.642], [4.771, 5.897, 22.23], [2.106, 0.651, 21.123], [3.519, 2.407, 20.644], [8.915, 6.09, 18.463], [7.361, 7.648, 21.124], [3.835, 2.48, 18.574], [0.99, 5.898, 20.834], [2.416, 0.775, 19.013], [5.697, 1.648, 13.963], [4.832, 7.656, 18.685], [8.956, 2.182, 18.55], [8.726, 4.156, 22.6], [3.522, 9.396, 20.638], [0.989, 2.399, 20.833], [4.876, 0.623, 18.97], [6.035, 7.644, 15.164], [2.367, 4.147, 18.913], [10.176, 0.615, 19.036], [1.176, 0.83, 17.393], [7.619, 7.803, 18.955], [10.021, 9.398, 22.23], [3.722, 5.848, 18.479], [0.671, 7.646, 22.65], [0.665, 0.651, 22.652], [4.771, 2.399, 22.229], [4.948, 4.156, 18.654], [0.669, 4.147, 22.651], [7.571, 0.632, 18.978], [3.478, 7.65, 22.593], [3.578, 9.314, 18.561], [10.02, 2.399, 22.227], [6.183, 7.638, 17.103], [4.9, 9.536, 16.929], [6.128, 0.52, 17.472], [6.245, 9.397, 20.831], [8.768, 5.901, 20.642], [3.804, 1.38, 14.966], [2.231, 8.178, 15.232], [5.198, 2.144, 16.879], [3.878, 6.787, 14.613], [0.87, 3.942, 14.89], [9.96, 10.268, 16.803], [6.427, 4.23, 16.75], [2.485, 5.841, 16.735], [1.872, 9.371, 17.476], [8.043, 7.85, 14.192]]}, "notes_on_the_results": {"known_limit": "Where our DFT code holds a lanthanide's 4f shell in the core, it uses pslibrary's PAW files with an added f projector. That projector was set by agreement with VASP, so a repeat in VASP isn't wholly independent. "}, "run_times": ["melt and quench of 2 cells with the learned potential PET-MAD, 64 runs (154 atoms): 2,962 to 6,970 s each on 4 vCPUs (AMD EPYC).", "r²SCAN relaxation in our DFT code, 128 runs (154 atoms): 125 to 928 s each on 16 vCPUs (AMD EPYC, Intel Xeon).", "HSE06 single point in our DFT code, 4 runs (154 atoms): 391 to 704 s each on 16 vCPUs (AMD EPYC, Intel Xeon)."]}